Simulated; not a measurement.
{"formula": "Nb5Ru6Sn", "space_group": "Immm", "property": "Mössbauer parameters", "of": {"nucleus": "119Sn"}, "method": {"name": "r²SCAN", "program": "dft", "known_error": "In our tests its isomer shifts missed 27 measured ones by 0.12 mm/s on average, and its splittings were typically a quarter off, and too large for tin(II)."}, "notes": ["The parameters are for atoms at rest. Velocities are for the γ ray of 23.87 keV. The splitting has the sign of eQVzz, for the excited level's tabulated quadrupole moment Q of −132 mb (Stone, IAEA, INDC(NDS)-0833, 2021).", "The isomer shift is against CaSnO₃ or SnO₂, from the density at the nucleus by a straight line that is fitted to the measured shifts of 27 sites. How well it ranks similar crystals hasn't been tested.", "Spin–orbit coupling is left out, which can move the gradients at and beside Sn. In our tests it moved some heavy elements' by next to nothing, and Bi's in Bi₂Se₃ by over half."], "values": {"sites": {"Sn": {"isomer_shift_mm_per_s": 1.27, "quadrupole_splitting_mm_per_s": 0.39, "Vzz_1e21_V_per_m2": -4.69, "asymmetry": 0.25, "Vzz_axis": "along a"}}}, "structure": {"cell": {"a": 4.354, "b": 6.772, "c": 12.904}, "sites": [["Nb", "2a", 0, 0, 0], ["Nb", "4i", 0, 0, 0.3255], ["Nb", "4j", 0.5, 0, 0.1478], ["Ru", "4h", 0, 0.2294, 0.5], ["Ru", "8l", 0, 0.2613, 0.1707], ["Sn", "2d", 0.5, 0, 0.5]], "relaxed_in": "r²SCAN", "starting_structure": "a calculated one from the Alexandria database"}, "ground_state": {"method": "r²SCAN", "program": "dft", "energy_above_hull_meV_per_atom": 48, "magnetic_order": "none"}, "notes_on_the_results": {"notes": ["By Löwdin's projections, Sn's valence shell holds 1.22 s and 2.88 p electrons, of which the p orbital along the axis of Vzz holds 0.98 electrons, and the two across it 0.95 each on average. These counts move charge from anions to cations, so they compare only between sites with like neighbours, and to about 0.03 electron. In our tests an imbalance of under 0.2 electron followed the gradient poorly. In a few test crystals an s electron was worth about +3.6 mm/s of shift, and a p electron −0.4."]}, "run_times": {"this_property": ["r²SCAN single point with electric field gradients, 2 runs (12 atoms): 11 s (480 k-points) and 34 s (1,024 k-points) on 16 vCPUs.", "r²SCAN single point (12 atoms, 480 k-points): 14 s on 16 vCPUs (AMD EPYC).", "Together these used 16 vCPU-minutes."]}}